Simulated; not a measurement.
{"formula": "RbBiMnCl6", "space_group": "P-31c", "property": "band gap", "method": {"name": "HSE06, without phonons or spin–orbit coupling, but for the values that name the coupling", "program": "dft", "known_error": "In our tests on 44 magnetic insulators of 3d metals, HSE06 missed the measured gap, mostly an edge of absorption, by 0.7 eV on average, and was usually too wide."}, "notes": ["Excitations within a partly filled d shell can absorb light far below this gap.", "That is with the moments along c, and is only an estimate, since a magnet's band edges may be other states in the two methods.", "The remaining notes are on the crystal's structure and ground state.", "r²SCAN+U+rVV10 can choose the wrong magnetic order, or give one to a crystal that really has none."], "caution": "The crystal's structure or ground state is in some doubt; see the notes after the results.", "values": {"band_gap_eV": 4.77, "gap_type": "direct", "valence_top_at": "Γ", "conduction_bottom_at": "Γ", "least_direct_gap_eV": 4.77, "band_gap_with_spin_orbit_eV": 3.75, "sizes_of_the_largest_moments_within_atomic_spheres_μB": {"Mn": 4.51}}, "structure": {"cell": {"a": 6.863, "c": 13.882}, "sites": [["Rb", "2b", 0, 0, 0], ["Bi", "2c", "1/3", "2/3", 0.25], ["Mn", "2d", "2/3", "1/3", 0.25], ["Cl", "12i", 0.0189, 0.3829, 0.6419]], "relaxed_in": "r²SCAN+U+rVV10 (U = 1.7 eV on Mn)", "starting_structure": "a calculated one from the Alexandria database"}, "ground_state": {"method": "r²SCAN+U+rVV10", "program": "dft", "energy_above_hull_meV_per_atom": 23, "band_gap_eV": 4.06, "band_gap_with_spin_orbit_eV": 3.03, "magnetic_order": "ferromagnetic", "kind_of_order_is_decided_in_this_method": false}, "notes_on_the_results": {"notes": ["Both edges belong to the majority spin.", "The gap with spin–orbit coupling is HSE06's, less the 1.02 eV that the coupling takes from the gap in r²SCAN+U+rVV10 on this structure.", "The remaining notes are on the crystal's structure and ground state.", "The magnetic order is undecided, since the lowest states are too close to rank with confidence.", "The gap depends on the order: in r²SCAN+U+rVV10 and on the same k-points, another state, with opposed spins and no net moment, has a gap that is 0.05 eV wider."]}, "run_times": {"this_property": ["HSE06 single point with band energies (18 atoms, 12 k-points, bands at 5 k-points, spin-polarised): 2.3 min on 16 vCPUs (Intel Xeon)."]}}